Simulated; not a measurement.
{"formula": "C16H14S4", "space_group": "P2_1/c", "property": "refractive index and optical absorption", "method": {"name": "r²SCAN+rVV10 by independent particles, moved to HSE06's gap, without excitons, local fields, phonons or spin–orbit coupling", "program": "dft", "known_error": "In our tests on three crystals of molecules or rare-gas atoms the refractive index was 6 to 9% too high, partly because their relaxed cells are denser than the measured ones."}, "notes": ["Local fields, which are strong in a molecule or a molecular ion, would lower the index most along its bonds, and can halve the birefringence.", "The onsets rest on HSE06's gap, which is too narrow in such crystals, and leave out excitons, which lower a real edge and so take back much of that error, or reverse it. In our two tests, that gap lay 0.3 and 0.4 eV above the measured edge of absorption.", "Coordinates of k are in the reciprocal axes of the conventional cell.", "The remaining notes are on the crystal's structure and ground state.", "In a crystal of molecules, the gap in r²SCAN+rVV10 was typically 35 to 45% narrower than by G₀W₀ in our tests."], "values": {"refractive_index_at_long_wavelengths": 1.97, "electronic_permittivity": 3.89, "refractive_index_at_589_nm": 2.08, "refractive_index_at_589_nm_by_polarisation": {"at 34° from c": 1.69, "at 17° from a": 2.21, "along b": 2.29}, "birefringence_at_long_wavelengths": 0.492, "birefringence_at_589_nm": 0.604, "abbe_number": 10, "onset_of_direct_absorption_at_1_per_μm_eV": 3.0, "onset_above_band_gap_eV": 0.14, "onset_of_direct_absorption_at_10_per_μm_eV": 3.53, "direct_absorption_at_589_nm_per_μm": 0, "efficiency_of_an_ideal_solar_cell_0.5_μm_thick_by_direct_absorption_percent": 4.4}, "structure": {"cell": {"a": 10.047, "b": 8.693, "c": 8.829, "beta": 106.9}, "sites": [["C", "4e", 0.0246, 0.0384, 0.0806], ["C", "4e", 0.199, 0.7235, 0.404], ["C", "4e", 0.2244, 0.0044, 0.4739], ["C", "4e", 0.2617, 0.624, 0.8989], ["C", "4e", 0.2808, 0.1476, 0.4613], ["C", "4e", 0.3569, 0.6046, 0.8117], ["C", "4e", 0.3741, 0.1657, 0.3729], ["C", "4e", 0.4116, 0.0392, 0.2977], ["H", "4e", 0.014, 0.0217, 0.832], ["H", "4e", 0.1378, 0.0447, 0.1219], ["H", "4e", 0.1536, 0.5085, 0.0451], ["H", "4e", 0.253, 0.2461, 0.5211], ["H", "4e", 0.384, 0.7036, 0.7523], ["H", "4e", 0.4183, 0.2219, 0.8641], ["H", "4e", 0.4838, 0.0526, 0.2279], ["S", "4e", 0.032, 0.7357, 0.4245], ["S", "4e", 0.277, 0.561, 0.3852]], "relaxed_in": "r²SCAN+rVV10", "starting_structure": "a measured one from the Crystallography Open Database"}, "ground_state": {"method": "r²SCAN+rVV10", "program": "dft", "energy_above_hull_meV_per_atom": 160, "magnetic_order": "none"}, "notes_on_the_results": {"notes": ["Every transition is moved up by 0.83 eV, which makes the least direct gap 2.90 eV, as in HSE06. The band gap in HSE06 is 2.86 eV, and without phonons nothing is absorbed between the two.", "The transition across r²SCAN+rVV10's least direct gap, at a point near k = (0, 0.32, 0), is forbidden or nearly so: its Kane energy 2|p|²/m is under 0.01 eV. The first transition at that point whose mean Kane energy is 1 eV or more lies 1.08 eV higher.", "Some polarisation reaches 1 per μm at 2.95 eV, and at 3.49 eV all of them do, a spread of 0.53 eV. The first polarisation lies along b and the last nearly perpendicular to the ab plane, 90° apart.", "Up to 10 eV, the mean ε₂, smoothed by 0.1 eV, has peaks of 6.4 at 4.0 eV, 5.4 at 6.3 eV and 2.7 at 8.6 eV.", "Sunlight (AM1.5G) offers 2.7 mA/cm² above the band gap of 2.86 eV, of which a film 500 nm thick on a mirror, with no reflection at its front, absorbs 1.9. With only the radiative loss of a perfect absorber with that gap, a film's efficiency would be 4.4%."]}, "run_times": {"this_property": ["HSE06 single point with band energies (68 atoms, 18 k-points, bands at 7 k-points): 43 s on 32 vCPUs (Intel Xeon).", "r²SCAN+rVV10 single point with independent-particle optics (68 atoms, 24 k-points, 275 bands, k·p interpolation between the k-points): 56 s on 16 vCPUs (Intel Xeon).", "r²SCAN+rVV10 single point with independent-particle optics (68 atoms, 24 k-points, 1 k-point for the optics, 90 empty bands): 36 s on 16 vCPUs (Intel Xeon).", "Together these used 47 vCPU-minutes."]}}